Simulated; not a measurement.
{"formula": "NaVF4", "space_group": "P2_1/c", "property": "phonon spectrum", "method": {"name": "harmonic phonons by finite displacements in r²SCAN+U", "program": "The DFT code for the forces and phonopy 4.13 for the interpolation, with our own scripts for the force constants and sums", "known_error": "In our tests of r²SCAN on magnetic insulators, mostly with a U, the highest optical frequency at Γ, without any longitudinal shift, was typically 1% from the measured one and at worst 35% (17 crystals), and the entropy, which lacks the spins' part, up to 22% too low (4)."}, "notes": ["The force constants are from frozen waves at 8 distinct wavevectors, on a superlattice that is at least 10 Å across.", "The LO–TO splitting is from Born charges and ε∞ found by perturbation theory with PBEsol+U, on the crystal as relaxed in PBEsol+U, with a U of 2.4 eV on V, so the longitudinal modes and the highest frequency are less sure than the rest.", "The optical frequencies at Γ are without the shift of the longitudinal modes.", "The sums over the modes are given whether or not the crystal survives to each temperature, and leave out anharmonicity, thermal expansion and the spins' part.", "An instability between the calculated wavevectors could be missed, as could a weak one to a uniform strain.", "The Debye temperature is that of a Debye spectrum with the same mean frequency, and can lie far from the usual one, which rests on the sound waves.", "The dispersion's lines are in the reciprocal axes of the conventional cell, and run from Γ up to the wave that doubles the primitive cell. A point with * is interpolated, which is least sure for the lowest branches, and can make a real mode imaginary. At ζ = 0 the longitudinal modes have their shift for that direction.", "Wavevectors q are in the reciprocal axes of the conventional cell.", "The remaining notes are on the crystal's structure and ground state.", "In our tests on five chlorides and bromides, the gap in r²SCAN with a U was up to 1.5 eV too narrow. We have tested no fluoride, whose gap may be several eV too narrow.", "r²SCAN+U can choose the wrong magnetic order, or give one to a crystal that really has none."], "caution": "Some of these results are doubtful; see the notes after them.", "values": {"has_imaginary_modes": null, "highest_frequency_cm-1": 653, "optical_frequencies_at_gamma_cm-1": [54, 57, 78, 86, 89, 90, 95, 103, 106, 138, 151, 152, 156, 157, 165, 174, 174, 178, 178, 183, 188, 188, 191, 197, 206, 207, 213, 218, 220, 224, 233, 245, 247, 250, 259, 262, 266, 266, 271, 274, 280, 291, 292, 292, 300, 307, 310, 334, 337, 352, 352, 421, 452, 454, 456, 469, 497, 498, 511, 515, 519, 520, 525, 545, 559, 578, 594, 607, 623], "highest_longitudinal_frequency_at_gamma_cm-1": 653, "frequencies_at_zone_boundary_cm-1": {"q = (1/2, 0, 0)": [20, 42, 49, 68, 76, 85, 90, 95, 96, 101, 105, 106, 136, 136, 144, 150, 159, 160, 165, 174, 176, 181, 184, 186, 187, 191, 199, 205, 208, 220, 224, 226, 236, 238, 244, 248, 250, 260, 262, 264, 269, 270, 274, 281, 286, 294, 295, 299, 310, 319, 334, 342, 345, 356, 422, 451, 453, 455, 469, 497, 498, 508, 525, 526, 532, 534, 545, 574, 592, 609, 628, 646], "q = (0, 0, 1/2)": [50, 50, 55, 55, 69, 69, 86, 86, 104, 104, 118, 118, 133, 133, 144, 144, 165, 165, 167, 167, 179, 179, 190, 190, 197, 197, 202, 202, 210, 210, 221, 221, 227, 227, 240, 240, 252, 252, 265, 265, 275, 275, 281, 281, 294, 294, 301, 301, 340, 340, 342, 342, 356, 356, 376, 376, 453, 453, 483, 483, 512, 512, 526, 526, 540, 540, 583, 583, 594, 594, 626, 626], "q = (1/2, 0, 1/2)": [57, 57, 59, 59, 81, 81, 95, 95, 110, 110, 121, 121, 129, 129, 146, 146, 152, 152, 164, 164, 169, 169, 189, 189, 197, 197, 202, 202, 210, 210, 226, 226, 234, 234, 237, 237, 256, 256, 267, 267, 276, 276, 280, 280, 292, 292, 304, 304, 332, 332, 346, 346, 355, 355, 375, 375, 453, 453, 483, 483, 508, 508, 528, 528, 540, 540, 589, 589, 596, 596, 628, 628], "q = (0, 1/2, 0)": [71, 71, 77, 77, 90, 90, 103, 103, 115, 115, 130, 130, 137, 137, 141, 141, 152, 152, 152, 152, 164, 164, 176, 176, 183, 183, 202, 202, 218, 218, 224, 224, 229, 229, 234, 234, 243, 243, 270, 270, 277, 277, 286, 286, 292, 292, 300, 300, 309, 309, 343, 343, 359, 359, 436, 436, 465, 465, 494, 494, 498, 498, 510, 510, 538, 538, 565, 565, 600, 600, 627, 627], "q = (1/2, 1/2, 0)": [71, 71, 76, 76, 91, 91, 102, 102, 105, 105, 123, 123, 131, 131, 143, 143, 158, 158, 160, 160, 167, 167, 176, 176, 193, 193, 204, 204, 211, 211, 214, 214, 235, 235, 246, 246, 256, 256, 263, 263, 277, 277, 283, 283, 295, 295, 300, 300, 309, 309, 334, 334, 355, 355, 435, 435, 464, 464, 498, 498, 505, 505, 508, 508, 536, 536, 553, 553, 600, 600, 626, 626], "q = (1/2, 1/2, 1/2)": [75, 75, 79, 79, 90, 90, 97, 97, 117, 117, 125, 125, 136, 136, 137, 137, 151, 151, 153, 153, 181, 181, 185, 185, 197, 197, 199, 199, 210, 210, 221, 221, 240, 240, 246, 246, 257, 257, 266, 266, 268, 268, 275, 275, 300, 300, 301, 301, 330, 330, 337, 337, 365, 365, 374, 374, 474, 474, 476, 476, 510, 510, 515, 515, 556, 556, 556, 556, 614, 614, 618, 618], "q = (0, 1/2, 1/2)": [77, 77, 78, 78, 98, 98, 109, 109, 115, 115, 118, 118, 133, 133, 141, 141, 146, 146, 152, 152, 175, 175, 180, 180, 196, 196, 204, 204, 209, 209, 217, 217, 235, 235, 236, 236, 253, 253, 263, 263, 274, 274, 280, 280, 300, 300, 309, 309, 330, 330, 336, 336, 372, 372, 374, 374, 474, 474, 475, 475, 509, 509, 519, 519, 548, 548, 564, 564, 614, 614, 619, 619]}, "dispersion_cm-1": {"(ζ, 0, 0)": {"ζ = 0": [0, 0, 0, 54, 57, 78, 86, 89, 95, 103, 106, 107, 141, 151, 152, 157, 162, 165, 174, 174, 178, 183, 188, 189, 189, 193, 197, 206, 208, 213, 218, 219, 224, 233, 245, 248, 250, 259, 262, 265, 266, 271, 274, 280, 291, 292, 297, 300, 307, 319, 334, 348, 352, 352, 421, 452, 454, 456, 469, 497, 498, 515, 519, 520, 525, 530, 559, 575, 594, 607, 623, 645], "ζ = 1/4*": [11, 23, 49, 59, 66, 79, 81, 90, 100, 102, 106, 110, 140, 143, 147, 153, 161, 167, 168, 175, 176, 177, 185, 189, 189, 192, 198, 208, 208, 216, 219, 223, 231, 242, 243, 244, 250, 259, 262, 265, 270, 270, 273, 281, 290, 291, 297, 302, 303, 319, 338, 341, 350, 355, 422, 452, 452, 456, 469, 497, 498, 511, 522, 524, 529, 530, 553, 575, 593, 608, 626, 646], "ζ = 1/2": [20, 42, 49, 68, 76, 85, 90, 95, 96, 101, 105, 106, 136, 136, 144, 150, 159, 160, 165, 174, 176, 181, 184, 186, 187, 191, 199, 205, 208, 220, 224, 226, 236, 238, 244, 248, 250, 260, 262, 264, 269, 270, 274, 281, 286, 294, 295, 299, 310, 319, 334, 342, 345, 356, 422, 451, 453, 455, 469, 497, 498, 508, 525, 526, 532, 534, 545, 574, 592, 609, 628, 646]}, "(0, ζ, 0)": {"ζ = 0": [0, 0, 0, 54, 57, 78, 86, 89, 90, 101, 103, 106, 138, 152, 152, 156, 157, 165, 174, 176, 178, 178, 183, 189, 189, 191, 206, 206, 207, 213, 218, 219, 232, 234, 245, 247, 250, 259, 262, 265, 266, 271, 274, 280, 291, 291, 300, 304, 307, 310, 337, 343, 352, 352, 422, 452, 454, 463, 469, 497, 498, 511, 515, 520, 525, 545, 559, 578, 594, 596, 623, 653], "ζ = 1/4*": [35, 41, 64, 71, 81, 88, 90, 96, 107, 114, 122, 123, 130, 137, 142, 143, 148, 153, 163, 170, 170, 173, 174, 186, 187, 196, 206, 209, 212, 213, 223, 223, 227, 227, 237, 243, 245, 255, 265, 267, 267, 275, 281, 286, 291, 298, 301, 303, 306, 308, 334, 343, 356, 358, 428, 448, 457, 468, 472, 498, 498, 506, 507, 519, 537, 540, 558, 589, 591, 603, 608, 646], "ζ = 1/2": [71, 71, 77, 77, 90, 90, 103, 103, 115, 115, 130, 130, 137, 137, 141, 141, 152, 152, 152, 152, 164, 164, 176, 176, 183, 183, 202, 202, 218, 218, 224, 224, 229, 229, 234, 234, 243, 243, 270, 270, 277, 277, 286, 286, 292, 292, 300, 300, 309, 309, 343, 343, 359, 359, 436, 436, 465, 465, 494, 494, 498, 498, 510, 510, 538, 538, 565, 565, 600, 600, 627, 627]}, "(0, 0, ζ)": {"ζ = 0": [0, 0, 0, 54, 57, 78, 86, 89, 95, 97, 103, 106, 140, 151, 152, 157, 161, 165, 174, 174, 178, 178, 183, 188, 189, 191, 197, 206, 207, 213, 218, 219, 224, 233, 245, 249, 250, 259, 262, 265, 266, 271, 274, 283, 291, 292, 300, 302, 307, 317, 334, 344, 352, 352, 421, 452, 454, 456, 469, 497, 511, 515, 519, 520, 525, 541, 559, 575, 594, 607, 623, 624], "ζ = 1/4*": [26, 31, 57, 58, 63, 73, 84, 89, 95, 99, 106, 109, 132, 144, 153, 156, 163, 166, 171, 175, 175, 180, 184, 186, 188, 197, 203, 205, 207, 211, 213, 224, 226, 236, 241, 245, 249, 250, 264, 268, 271, 276, 279, 284, 289, 293, 296, 305, 314, 330, 337, 346, 349, 352, 397, 425, 452, 455, 475, 492, 511, 514, 522, 525, 532, 542, 566, 581, 595, 607, 614, 631], "ζ = 1/2": [50, 50, 55, 55, 69, 69, 86, 86, 104, 104, 118, 118, 133, 133, 144, 144, 165, 165, 167, 167, 179, 179, 190, 190, 197, 197, 202, 202, 210, 210, 221, 221, 227, 227, 240, 240, 252, 252, 265, 265, 275, 275, 281, 281, 294, 294, 301, 301, 340, 340, 342, 342, 356, 356, 376, 376, 453, 453, 483, 483, 512, 512, 526, 526, 540, 540, 583, 583, 594, 594, 626, 626]}}, "density_of_states": {"bin_width_cm-1": 40, "percent_of_modes": [1, 5, 9, 10, 11, 12, 11, 9, 6, 1, 1, 4, 6, 5, 3, 4, 0]}, "mean_frequency_cm-1": 283, "mean_frequency_by_element_cm-1": {"Na": 188, "V": 325, "F": 296}, "debye_temperature_of_the_mean_frequency_K": 543, "widest_gap_cm-1": 0, "zero_point_energy_meV_per_atom": 52.6, "vibrational_free_energy_meV_per_atom": {"50 K": 52, "100 K": 50, "200 K": 38, "298 K": 18, "600 K": -84, "1000 K": -276}, "vibrational_entropy_J_per_K_mol_atoms": {"50 K": 1.8, "100 K": 6.5, "200 K": 16.2, "298 K": 23.9, "600 K": 39.7, "1000 K": 52.1}, "isochoric_heat_capacity_J_per_K_mol_atoms": {"50 K": 3.9, "100 K": 10.2, "200 K": 17.6, "298 K": 20.9, "600 K": 23.8, "1000 K": 24.5}, "isochoric_specific_heat_at_298_K_J_per_g_K": 0.835, "mean_on_site_force_constant_N_per_m": {"Na": 55, "V": 410, "F": 128}, "rms_displacement_along_one_axis_at_298_K_Å": null, "rms_displacement_along_one_axis_at_0_K_Å": null, "rms_displacement_by_axis_at_298_K_Å": null}, "structure": {"cell": {"a": 7.836, "b": 5.285, "c": 7.549, "beta": 100.88}, "sites": [["Na", "4e", 0.1413, 0.216, 0.3839], ["V", "4e", 0.3281, 0.7421, 0.1978], ["F", "4e", 0.1254, 0.545, 0.1887], ["F", "4e", 0.1931, 0.0243, 0.1178], ["F", "4e", 0.3271, 0.6274, 0.9464], ["F", "4e", 0.4572, 0.066, 0.7969]], "relaxed_in": "r²SCAN+U (U = 1 eV on V)", "starting_structure": "a calculated one from the Materials Project"}, "ground_state": {"method": "r²SCAN+U", "program": "dft", "energy_above_hull_meV_per_atom": 0, "magnetic_order": "antiferromagnetic"}, "notes_on_the_results": {"notes": ["The zone's boundary is listed only where a wave doubles the cell. The softest mode there has 52% of its kinetic energy on F, 34% on V and 14% on Na, and moves the atoms mostly along b.", "The spectrum has no gap wider than 6 cm⁻¹.", "A mode at Γ or on the zone's boundary is too soft, beside the calculation's noise, to be sure of its frequency or that it's real, so the displacements are unsettled and may be far off, and the sums at 50 to 200 K are less sure than the rest.", "The forces are those of its calculated antiferromagnetic order at 0 K."]}, "run_times": {"this_property": ["r²SCAN+U single point, 163 runs (spin-polarised): from 42 s (24 atoms, 96 k-points) to 3.5 min (48 atoms, 48 k-points) on 16 vCPUs (AMD EPYC), summing to 6.0 h.", "PBEsol+U single point, 4 runs (24 atoms, spin-polarised): from 14 s (18 k-points, light settings) to 28 s (32 k-points) on 4 vCPUs (AMD EPYC), summing to 78 s.", "PBEsol+U single point (24 atoms, 120 k-points, spin-polarised): 30 s on 16 vCPUs (AMD EPYC).", "PBEsol+U search for the lowest filling of the orbitals, 2 runs (24 atoms, 12 k-points, spin-polarised, light settings): 16 s to 1.7 min each on 4 vCPUs (AMD EPYC).", "PBEsol+U relaxation (24 atoms, 32 k-points, spin-polarised, 6 steps): 26 s on 16 vCPUs (AMD EPYC).", "PBEsol+U single point with band energies, 2 runs (24 atoms, 120 k-points, spin-polarised): 42 s (bands at 93 k-points) and 43 s (bands at 58 k-points) on 16 vCPUs (AMD EPYC).", "PBEsol+U DFPT permittivity and Born charges with their ground state (24 atoms, 48 k-points, 64-point k-mesh for the field's response in a reduced basis, spin-polarised): 5.0 min on 16 vCPUs (AMD EPYC).", "phonopy, phonon spectrum and thermal properties from given force constants (24 atoms): 6 s on 4 vCPUs (AMD EPYC).", "phonopy, phonon density of states from given force constants (24 atoms): 3 s on 4 vCPUs (AMD EPYC).", "phonopy, phonon dispersion from given force constants (24 atoms): 2 s on 4 vCPUs (AMD EPYC).", "Together these used 99 vCPU-hours."]}}